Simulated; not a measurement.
{"formula": "Cs2NiFe(CN)6", "space_group": "Fm-3m", "property": "band gap and magnetic moments under pressure", "method": {"name": "r²SCAN, from cells of slightly less and more volume with the shape and atoms relaxed, at 0 K", "program": "dft", "known_error": "In our tests of r²SCAN on nine mostly stiff crystals without moments, the gap's dE/d ln V was on average 1.0 eV from the measured one and its dE/dP 7 meV per GPa, though a soft crystal's error per GPa can be many times that, and those tests say nothing of a magnet's slopes."}, "notes": ["The remaining notes are on the crystal's structure and ground state.", "r²SCAN can choose the wrong magnetic order, or give one to a crystal that really has none."], "caution": "Some of these results are doubtful; see the notes after them.", "structure": {"cell": {"a": 10.213}, "sites": [["Cs", "8c", 0.25, 0.25, 0.25], ["Ni", "4a", 0, 0, 0], ["Fe", "4b", 0.5, 0.5, 0.5], ["C", "24e", 0.3157, 0, 0], ["N", "24e", 0.2013, 0, 0]], "relaxed_in": "r²SCAN", "starting_structure": "a calculated one from the Materials Project"}, "values": {"gap_slope_with_pressure_meV_per_GPa": null, "gap_slope_with_log_volume_eV": null, "least_direct_gap_slope_with_log_volume_eV": null, "log_moment_slope_with_log_volume": -0.24, "hydrostatic_bulk_modulus_GPa": 64.9}, "ground_state": {"method": "r²SCAN", "program": "dft", "energy_above_hull_meV_per_atom": 12, "band_gap_eV": 3.06, "magnetic_order": "ferromagnetic", "kind_of_order_is_decided_in_this_method": false}, "notes_on_the_results": {"notes": ["With 2% less and more volume (steps of 0.02 in ln V), and the shape and atoms relaxed, in the same magnetic order, the pressure changes by +1.37 and −1.23 GPa, which is a bulk modulus of 64.9 GPa.", "The r²SCAN gap changes by +103 meV when squeezed and by −138 meV when stretched. Those make no single slope. The squeezed side alone gives a dE/d ln V of −5.15 eV and the stretched side −6.89, and neither counts as a result.", "The least direct gap changes by +103 meV when squeezed and by −139 meV when stretched. Those make no single slope. The squeezed side alone gives a dE/d ln V of −5.17 eV and the stretched side −6.97, and neither counts as a result.", "The integral of the spin density's size, which is 0.14 μB per atom, changes by +0.49% when squeezed and by −0.49% when stretched, so d ln m/d ln V is −0.24. The net moment doesn't change.", "The remaining notes are on the crystal's structure and ground state.", "The magnetic order is undecided, since the lowest states are too close to rank with confidence. The spins lie 7.2 Å or more apart and hardly couple, so they would be paramagnetic at all but the lowest temperatures.", "The gap depends on the order: in r²SCAN and on the same k-points, another state, with opposed spins and no net moment, has a gap that is 0.09 eV wider.", "Without a U, the gap in r²SCAN of a compound with moments on an open d shell can be several times too narrow."]}, "run_times": {"this_property": ["r²SCAN relaxation in a fixed cell, 3 runs (16 atoms, 5×5×5 k-mesh, spin-polarised): from 10 s (1 step) to 14 s (4 steps) on 16 vCPUs (AMD EPYC), summing to 34 s.", "r²SCAN single point with band energies, 3 runs (16 atoms, 5×5×5 k-mesh, bands at 10 k-points, spin-polarised): 14 to 21 s each on 4 vCPUs (AMD EPYC), summing to 52 s.", "Together these used 13 vCPU-minutes."]}}